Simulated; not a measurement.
{"series": "the reactions of one O vacancy (at O124, a vacancy of O) in a stack of amorphous SiO₂ on β-Ga₂O₃(-201), by the reagent", "what_changes": "the reagent", "about": "These values are gathered from the members' own records, and the series may have further members that aren't given here. A pair of members is compared in the methods that have both. The methods disagree on it if two put it in opposite orders, each by more than any stated margin, and it's otherwise too close to tell if one is within that margin. Signs are counted likewise. A percentage is null where the mean size is within the margin. Agreement between methods doesn't show that they're right.", "quantities": [{"quantity": "the barrier from the start, in eV", "methods_and_checks": ["Plane-wave PAW DFT, with waves that fade out about a cutoff of 510 eV and end at 561, the one k-point (¼, ¼, ¼) and 0.01 eV of Gaussian smearing. A learned potential proposed each route, and r²SCAN and HSE06 each relaxed its ends and its elastic band, unless a member's note says otherwise. The other hybrids are single points on HSE06's path, and the other functionals on r²SCAN's. Each member has its own lowest route, so the partner atoms can differ, as well as what the series changes. A route has a start and an end. Each is this route's own local minimum, with the reactants or the products side by side, and their lowest form can lie well under it. Against 10 measured activation energies of H₂'s reaction with dangling bonds and of the H's loss, with zero-point terms, HSE06 was 0.35 eV off on average (16% of their size). That missed our marks, but beat predicting no change between like cases. The others' mean misses were: HISS 0.36 eV (17%), r²SCAN 0.39 eV (18%). At the Si and Ge of a channel, its barriers counted from H₂ in the gas were on average 0.33 eV too low (21%), and its energies to free an H atom 0.48 eV too high (18%). Some of the measured barriers count from H₂ dissolved in the oxide, which could move that first error by 0.1 eV (6%) either way. Those are all in Si, SiGe, SiC or SiO₂, and no other material's, passivant's or step's energy was checked. On amorphous SiO₂ on β-Ga₂O₃(-201): In HSE06 the clean stack has filled states on O up to 0.4 eV over the crystal's valence edge, which can take a hole from a defect."], "members": [{"member": "H that leaves", "note": "The step is H in the O vacancy → the vacancy + H on a nearby anion, in a cell of charge +1.", "HSE06": 2.0, "HISS": 2.3, "r²SCAN": 1.97}, {"member": "a proton that strips its H", "note": "The step is H in the O vacancy + H on a nearby anion → the vacancy + H₂, in a cell of charge +2.", "HSE06": 1.51, "HISS": 1.7, "r²SCAN": 1.37}], "agreement": {"margin": 0.05, "all methods": {"on_each_member's_sign": {"agree": 2, "disagree": 0}, "on_each_pair's_order": {"agree": 1, "disagree": 0}}, "HISS against HSE06": {"on_each_member's_sign": {"agree": 2, "disagree": 0}, "on_each_pair's_order": {"agree": 1, "disagree": 0}, "mean_difference": 0.245, "mean_absolute_difference_as_percent_of_the_mean_size": 14.0, "mean_absolute_difference_in_changes_between_members_as_percent_of_their_mean_size": 22.4}, "r²SCAN against HSE06": {"on_each_member's_sign": {"agree": 2, "disagree": 0}, "on_each_pair's_order": {"agree": 1, "disagree": 0}, "mean_difference": -0.085, "mean_absolute_difference_as_percent_of_the_mean_size": 4.8, "mean_absolute_difference_in_changes_between_members_as_percent_of_their_mean_size": 22.4}}}, {"quantity": "the reverse barrier, in eV", "methods_and_checks": ["Plane-wave PAW DFT, with waves that fade out about a cutoff of 510 eV and end at 561, the one k-point (¼, ¼, ¼) and 0.01 eV of Gaussian smearing. A learned potential proposed each route, and r²SCAN and HSE06 each relaxed its ends and its elastic band, unless a member's note says otherwise. The other hybrids are single points on HSE06's path, and the other functionals on r²SCAN's. Each member has its own lowest route, so the partner atoms can differ, as well as what the series changes. A route has a start and an end. Each is this route's own local minimum, with the reactants or the products side by side, and their lowest form can lie well under it. Against 10 measured activation energies of H₂'s reaction with dangling bonds and of the H's loss, with zero-point terms, HSE06 was 0.35 eV off on average (16% of their size). That missed our marks, but beat predicting no change between like cases. The others' mean misses were: HISS 0.36 eV (17%), r²SCAN 0.39 eV (18%). At the Si and Ge of a channel, its barriers counted from H₂ in the gas were on average 0.33 eV too low (21%), and its energies to free an H atom 0.48 eV too high (18%). Some of the measured barriers count from H₂ dissolved in the oxide, which could move that first error by 0.1 eV (6%) either way. Those are all in Si, SiGe, SiC or SiO₂, and no other material's, passivant's or step's energy was checked. On amorphous SiO₂ on β-Ga₂O₃(-201): In HSE06 the clean stack has filled states on O up to 0.4 eV over the crystal's valence edge, which can take a hole from a defect."], "members": [{"member": "H that leaves", "note": "The step is H in the O vacancy → the vacancy + H on a nearby anion, in a cell of charge +1.", "HSE06": 0.46, "HISS": 0.47, "r²SCAN": 0.37}, {"member": "a proton that strips its H", "note": "The step is H in the O vacancy + H on a nearby anion → the vacancy + H₂, in a cell of charge +2.", "HSE06": 1.23, "HISS": 1.39, "r²SCAN": 1.2}], "agreement": {"margin": 0.05, "all methods": {"on_each_member's_sign": {"agree": 2, "disagree": 0}, "on_each_pair's_order": {"agree": 1, "disagree": 0}}, "HISS against HSE06": {"on_each_member's_sign": {"agree": 2, "disagree": 0}, "on_each_pair's_order": {"agree": 1, "disagree": 0}, "mean_difference": 0.085, "mean_absolute_difference_as_percent_of_the_mean_size": 10.1, "mean_absolute_difference_in_changes_between_members_as_percent_of_their_mean_size": 19.5}, "r²SCAN against HSE06": {"on_each_member's_sign": {"agree": 2, "disagree": 0}, "on_each_pair's_order": {"agree": 1, "disagree": 0}, "mean_difference": -0.06, "mean_absolute_difference_as_percent_of_the_mean_size": 7.1, "mean_absolute_difference_in_changes_between_members_as_percent_of_their_mean_size": 7.8}}}, {"quantity": "the reaction energy, in eV", "methods_and_checks": [{"for": ["H that leaves", "a proton that strips its H"], "about": "Plane-wave PAW DFT, with waves that fade out about a cutoff of 510 eV and end at 561, the one k-point (¼, ¼, ¼) and 0.01 eV of Gaussian smearing. A learned potential proposed each route, and r²SCAN and HSE06 each relaxed its ends and its elastic band, unless a member's note says otherwise. The other hybrids are single points on HSE06's path, and the other functionals on r²SCAN's. Each member has its own lowest route, so the partner atoms can differ, as well as what the series changes. A route has a start and an end. Each is this route's own local minimum, with the reactants or the products side by side, and their lowest form can lie well under it. Against 10 measured activation energies of H₂'s reaction with dangling bonds and of the H's loss, with zero-point terms, HSE06 was 0.35 eV off on average (16% of their size). That missed our marks, but beat predicting no change between like cases. The others' mean misses were: HISS 0.36 eV (17%), r²SCAN 0.39 eV (18%). At the Si and Ge of a channel, its barriers counted from H₂ in the gas were on average 0.33 eV too low (21%), and its energies to free an H atom 0.48 eV too high (18%). Some of the measured barriers count from H₂ dissolved in the oxide, which could move that first error by 0.1 eV (6%) either way. Those are all in Si, SiGe, SiC or SiO₂, and no other material's, passivant's or step's energy was checked. On amorphous SiO₂ on β-Ga₂O₃(-201): In HSE06 the clean stack has filled states on O up to 0.4 eV over the crystal's valence edge, which can take a hole from a defect."}, {"for": ["H₂"], "about": "Plane-wave PAW DFT, with waves that fade out about a cutoff of 510 eV and end at 561, the one k-point (¼, ¼, ¼) and 0.01 eV of Gaussian smearing. A learned potential proposed each route, and r²SCAN and HSE06 each relaxed its ends and its elastic band, unless a member's note says otherwise. The other hybrids are single points on HSE06's path, and the other functionals on r²SCAN's. Each member has its own lowest route, so the partner atoms can differ, as well as what the series changes. A route has a start and an end. Each is this route's own local minimum, with the reactants or the products side by side, and their lowest form can lie well under it. A site alone was relaxed once from the clean stack's structure, with no search for lower forms. Against 10 measured activation energies of H₂'s reaction with dangling bonds and of the H's loss, with zero-point terms, HSE06 was 0.35 eV off on average (16% of their size). That missed our marks, but beat predicting no change between like cases. The others' mean misses were: HISS 0.36 eV (17%), r²SCAN 0.39 eV (18%). At the Si and Ge of a channel, its barriers counted from H₂ in the gas were on average 0.33 eV too low (21%), and its energies to free an H atom 0.48 eV too high (18%). Some of the measured barriers count from H₂ dissolved in the oxide, which could move that first error by 0.1 eV (6%) either way. Those are all in Si, SiGe, SiC or SiO₂, and no other material's, passivant's or step's energy was checked. On amorphous SiO₂ on β-Ga₂O₃(-201): In HSE06 the clean stack has filled states on O up to 0.4 eV over the crystal's valence edge, which can take a hole from a defect."}], "members": [{"member": "H that leaves", "note": "The step is H in the O vacancy → the vacancy + H on a nearby anion, in a cell of charge +1.", "HSE06": 1.54, "HISS": 1.83, "r²SCAN": 1.61}, {"member": "H₂", "note": "The step is the O vacancy + H₂ → 2 H on its cations. In r²SCAN the top is that of the reactants' approach, and H250–H251 breaks between later images, so no rates are given. In r²SCAN the path passes a well of at least 2.21 eV, which may come from a detour of the band, and only one of its tops was climbed. The hybrids' values are single points on r²SCAN's path.", "HSE06": -3.79, "HISS": -4.34, "r²SCAN": -3.52, "r²SCAN+rVV10": -3.46, "RPBE": -2.88}, {"member": "a proton that strips its H", "note": "The step is H in the O vacancy + H on a nearby anion → the vacancy + H₂, in a cell of charge +2.", "HISS": 0.3}]}]}